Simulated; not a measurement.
{"formula": "Ag2Ru2O7", "space_group": "C2/m", "property": "infrared spectrum", "method": {"name": "r²SCAN, from the harmonic vibrations at Γ and the Born charges, with those charges from Berry phases, and with the electronic permittivity in HSE06", "program": "dft", "known_error": "In our tests of r²SCAN on 200 measured infrared and Raman lines of 41 crystals, half of the frequencies were within 1.6% and nine in ten within 7%, soft ones worst, but no intensity was compared with a measurement; none of those tests was on a magnet."}, "notes": ["In our tests HSE06's electronic permittivity was 5% below the measured one in MnO, and 7 to 25% below PBEsol+U's in four oxides.", "By symmetry, the optical modes are 8Ag + 7Bg, seen in Raman spectra alone; and 6Au + 9Bu, seen in infrared spectra alone.", "Only a few kinds of bond are examined in naming a mode's motion, so it may also stretch others.", "The lines are at their harmonic, transverse frequencies. Stability away from Γ wasn't calculated. Intensities are areas, averaged over directions and for a mole of the formula as it's written. A relative one has the largest as 100, and is null where symmetry forbids the line. Brackets give the direction of the field that is absorbed. Only the main shares of the kinetic energy are given.", "The remaining notes are on the crystal's structure and ground state.", "r²SCAN can choose the wrong magnetic order, or give one to a crystal that really has none."], "caution": "Some of these results are doubtful; see the notes after them.", "values": {"infrared_active_lines": 15, "strongest_line_cm-1": 638, "its_intensity_km_per_mol": 2571, "total_intensity_km_per_mol": 8381, "highest_polar_longitudinal_frequency_cm-1": 866, "lines": [{"frequency_cm-1": 60, "symmetry": "Bg", "relative_intensity": null, "raman_active": true, "kinetic_energy": "O 64%, Ru 27%"}, {"frequency_cm-1": 83, "symmetry": "Au (∥ b)", "relative_intensity": 3, "raman_active": false, "kinetic_energy": "O 57%, Ag 33%"}, {"frequency_cm-1": 88, "symmetry": "Bg", "relative_intensity": null, "raman_active": true, "kinetic_energy": "Ag 88%"}, {"frequency_cm-1": 91, "symmetry": "Ag", "relative_intensity": null, "raman_active": true, "kinetic_energy": "Ag 94%"}, {"frequency_cm-1": 99, "symmetry": "Bu (⊥ b)", "relative_intensity": 0, "raman_active": false, "kinetic_energy": "Ag 55%, Ru 31%"}, {"frequency_cm-1": 110, "symmetry": "Bg", "relative_intensity": null, "raman_active": true, "kinetic_energy": "Ag 84%"}, {"frequency_cm-1": 141, "symmetry": "Au (∥ b)", "relative_intensity": 0, "raman_active": false, "kinetic_energy": "O 80%"}, {"frequency_cm-1": 147, "symmetry": "Bu (⊥ b)", "relative_intensity": 2, "raman_active": false, "kinetic_energy": "Ag 57%, Ru 31%"}, {"frequency_cm-1": 170, "symmetry": "Au (∥ b)", "relative_intensity": 0, "raman_active": false, "kinetic_energy": "O 79%, Ag 15%"}, {"frequency_cm-1": 173, "symmetry": "Ag", "relative_intensity": null, "raman_active": true, "kinetic_energy": "Ru 57%, O 39%"}, {"frequency_cm-1": 193, "symmetry": "Bg", "relative_intensity": null, "raman_active": true, "kinetic_energy": "O 96%"}, {"frequency_cm-1": 211, "symmetry": "Bu (⊥ b)", "relative_intensity": 6, "raman_active": false, "kinetic_energy": "O 96%"}, {"frequency_cm-1": 226, "symmetry": "Bg", "relative_intensity": null, "raman_active": true, "kinetic_energy": "Ru 44%, O 42%"}, {"frequency_cm-1": 249, "symmetry": "Ag", "relative_intensity": null, "raman_active": true, "kinetic_energy": "O 80%, Ru 19%"}, {"frequency_cm-1": 258, "symmetry": "Bu (⊥ b)", "relative_intensity": 8, "raman_active": false, "kinetic_energy": "O 86%"}, {"frequency_cm-1": 306, "symmetry": "Ag", "relative_intensity": null, "raman_active": true, "kinetic_energy": "O 52%, Ru 48%"}, {"frequency_cm-1": 314, "symmetry": "Au (∥ b)", "relative_intensity": 0, "raman_active": false, "kinetic_energy": "O 82%, Ru 17%"}, {"frequency_cm-1": 346, "symmetry": "Bg", "relative_intensity": null, "raman_active": true, "kinetic_energy": "O 97%"}, {"frequency_cm-1": 347, "symmetry": "Ag", "relative_intensity": null, "raman_active": true, "kinetic_energy": "Ru 53%, O 47%"}, {"frequency_cm-1": 352, "symmetry": "Bu (⊥ b)", "relative_intensity": 20, "raman_active": false, "kinetic_energy": "O 82%"}, {"frequency_cm-1": 352, "symmetry": "Au (∥ b)", "relative_intensity": 0, "raman_active": false, "kinetic_energy": "O 99%"}, {"frequency_cm-1": 436, "symmetry": "Bu (⊥ b)", "relative_intensity": 16, "raman_active": false, "kinetic_energy": "O 92%"}, {"frequency_cm-1": 469, "symmetry": "Ag", "relative_intensity": null, "raman_active": true, "kinetic_energy": "O 98%"}, {"frequency_cm-1": 638, "symmetry": "Bu (⊥ b)", "relative_intensity": 100, "raman_active": false, "kinetic_energy": "O 89%", "motion": "stretches Ru–O"}, {"frequency_cm-1": 671, "symmetry": "Ag", "relative_intensity": null, "raman_active": true, "kinetic_energy": "O 90%", "motion": "stretches Ru–O"}, {"frequency_cm-1": 748, "symmetry": "Au (∥ b)", "relative_intensity": 44, "raman_active": false, "kinetic_energy": "O 82%, Ru 18%", "motion": "stretches Ru–O"}, {"frequency_cm-1": 772, "symmetry": "Bu (⊥ b)", "relative_intensity": 26, "raman_active": false, "kinetic_energy": "O 93%", "motion": "stretches Ru–O"}, {"frequency_cm-1": 784, "symmetry": "Bg", "relative_intensity": null, "raman_active": true, "kinetic_energy": "O 81%, Ru 19%", "motion": "stretches Ru–O"}, {"frequency_cm-1": 791, "symmetry": "Ag", "relative_intensity": null, "raman_active": true, "kinetic_energy": "O 92%", "motion": "stretches Ru–O"}, {"frequency_cm-1": 811, "symmetry": "Bu (⊥ b)", "relative_intensity": 99, "raman_active": false, "kinetic_energy": "O 92%", "motion": "stretches Ru–O"}]}, "structure": {"cell": {"a": 6.342, "b": 9.671, "c": 5.59, "beta": 99.81}, "sites": [["Ag", "4g", 0, 0.3124, 0], ["Ru", "4i", 0.2581, 0, 0.3872], ["O", "2c", 0, 0, 0.5], ["O", "4i", 0.4268, 0, 0.6894], ["O", "8j", 0.2261, 0.1532, 0.2147]], "relaxed_in": "r²SCAN", "starting_structure": "a calculated one from the Alexandria database"}, "ground_state": {"method": "r²SCAN", "program": "dft", "energy_above_hull_meV_per_atom": 40, "magnetic_order": "antiferromagnetic"}, "notes_on_the_results": {"notes": ["For one entry of the Born tensor of the site O1, r²SCAN gives −5.36 e and HSE06 gives −8.70 e. So large a difference is rare in our runs, and either calculation's Born charges may be far off, as may any figure that rests on them.", "The second strongest line, at 811 cm⁻¹, is 99% as strong as the strongest, so a small error could make them change places.", "The Born charges, as means over directions and each element's atoms, are 1.09 for Ag, 4.26 for Ru and −1.53 for O. A line's dipole needn't follow from the mean Born charges, since their principal values run from 3.01 to 5.99 for Ru and from −6.17 to −0.03 for O.", "The remaining notes are on the crystal's structure and ground state.", "The crystal lies 40 meV per atom above another structure of this formula, one built by analogy with a form of Ag₂Ir₂O₇, in space group Fd-3m.", "Without a U, the gap in r²SCAN of a compound with moments on an open d shell can be several times too narrow.", "The ground state leaves out spin–orbit coupling, which is strong on Ru, and can change or remove the moments, and with them the order and any gap."]}, "run_times": {"this_property": ["r²SCAN finite-difference Γ-point phonons with their ground state (22 atoms, 120 k-points, spin-polarised): 18 min on 16 vCPUs (Intel Xeon).", "r²SCAN single point with Berry-phase polarisation, 20 runs (22 atoms, 150 k-points, spin-polarised): 12 s to 2.3 min each on 16 vCPUs, summing to 22 min.", "HSE06 single point (22 atoms, 30 k-points, spin-polarised): 22 s on 16 vCPUs (AMD EPYC).", "HSE06 DFPT permittivity and Born charges with their ground state (22 atoms, 30 k-points, further k-points of its own for the field's response, spin-polarised): 11 min on 32 vCPUs (Intel Xeon).", "Together these used 17 vCPU-hours."]}}